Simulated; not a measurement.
{"formula": "Sr2CuZnO2Se2", "space_group": "P3m1", "property": "band gap", "method": {"name": "HSE06, without phonons or spin–orbit coupling", "program": "dft", "known_error": "We have no test on such magnets, and in our tests on 44 magnetic insulators of 3d metals HSE06 missed the measured gap by 0.7 eV on average."}, "notes": ["The least direct gap is taken within one spin.", "The remaining notes are on the crystal's structure and ground state.", "r²SCAN binds monovalent Cu in oxides too weakly against divalent Cu and the metal, by about 0.1 eV for each Cu atom in our test against measurement. So it makes Cu₂O unstable against CuO and Cu, though the real one is stable."], "caution": "Some of these results are doubtful; see the notes after them.", "structure": {"cell": {"a": 4.001, "c": 11.68}, "sites": [["Sr", "1a", 0, 0, 0], ["Sr", "1b", "1/3", "2/3", 0.4915], ["Cu", "1c", "2/3", "1/3", 0.219], ["Zn", "1c", "2/3", "1/3", 0.7139], ["O", "1c", "2/3", "1/3", 0.057], ["O", "1c", "2/3", "1/3", 0.5519], ["Se", "1a", 0, 0, 0.2851], ["Se", "1b", "1/3", "2/3", 0.7942]], "relaxed_in": "r²SCAN", "starting_structure": "a calculated one from the Open Quantum Materials Database"}, "values": {"band_gap_eV": 0.19, "gap_type": "indirect", "valence_top_at": "Γ", "conduction_bottom_at": "H", "least_direct_gap_eV": 1.36, "least_direct_gap_at": "A", "sizes_of_the_largest_moments_within_atomic_spheres_μB": {"Cu": 0.59, "O": 0.17}}, "ground_state": {"method": "r²SCAN", "program": "dft", "energy_above_hull_meV_per_atom": 53, "band_gap_eV": 0.0, "magnetic_order": "ferromagnetic", "kind_of_order_is_decided_in_this_method": false}, "notes_on_the_results": {"notes": ["Both edges belong to the minority spin.", "HSE06's run for the gap ends with other moments than the ground state's: the net moment per formula unit goes from 0.64 to 1.00 μB.", "The remaining notes are on the crystal's structure and ground state.", "The magnetic order is undecided, since the lowest states are too close to rank with confidence. DFT often gives a metal weak moments that the real one lacks, so this one's may not be real."]}, "run_times": {"this_property": ["HSE06 single point with band energies, 2 runs (8 atoms, 144 k-points, spin-polarised): 1.7 min (bands at 3 k-points) and 1.8 min (bands at 5 k-points) on 16 vCPUs (AMD EPYC).", "PBEsol+U single point (8 atoms, 36 k-points, spin-polarised): 12 s on 4 vCPUs (AMD EPYC).", "HSE06 single point (8 atoms, 144 k-points, spin-polarised): 4.8 min on 16 vCPUs (AMD EPYC).", "Together these used 2.2 vCPU-hours."]}}